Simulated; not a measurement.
{"formula": "Mg2CuAgAs2", "space_group": "Pm", "property": "band gap", "method": {"name": "HSE06, without phonons or spin–orbit coupling", "program": "dft", "known_error": "In our tests HSE06 closed several narrow gaps, of up to 0.3 eV, and an optical one of 0.75 eV. A zero can also be false where the real crystal has a lower symmetry."}, "caution": "The crystal's structure or ground state is in some doubt; see the notes after the results.", "values": {"band_gap_eV": 0.0}, "structure": {"cell": {"a": 7.507, "b": 4.221, "c": 14.158, "beta": 98.33}, "sites": [["Mg", "1a", 0, 0, 0], ["Mg", "1a", 0.2364, 0, 0.7431], ["Mg", "1a", 0.4697, 0, 0.4964], ["Mg", "1a", 0.7334, 0, 0.2419], ["Mg", "1b", -0.0124, 0.5, 0.5014], ["Mg", "1b", 0.2305, 0.5, 0.2376], ["Mg", "1b", 0.5041, 0.5, -0.0028], ["Mg", "1b", 0.777, 0.5, 0.7595], ["Cu", "1a", 0.1653, 0, 0.5608], ["Cu", "1a", 0.688, 0, 0.0571], ["Cu", "1a", 0.9483, 0, 0.8181], ["Cu", "1b", 0.1883, 0.5, 0.0537], ["Ag", "1a", 0.4193, 0, 0.306], ["Ag", "1b", 0.4416, 0.5, 0.8066], ["Ag", "1b", 0.6716, 0.5, 0.5693], ["Ag", "1b", 0.9255, 0.5, 0.3099], ["As", "1a", 0.1136, 0, 0.3818], ["As", "1a", 0.3675, 0, 0.1121], ["As", "1a", 0.6456, 0, 0.878], ["As", "1a", 0.881, 0, 0.6356], ["As", "1b", 0.1213, 0.5, 0.8769], ["As", "1b", 0.3399, 0.5, 0.6166], ["As", "1b", 0.6127, 0.5, 0.3752], ["As", "1b", 0.869, 0.5, 0.1157]], "relaxed_in": "r²SCAN", "starting_structure": "a calculated one from the Open Quantum Materials Database"}, "ground_state": {"method": "r²SCAN", "program": "dft", "energy_above_hull_meV_per_atom": 128, "band_gap_eV": 0.0, "magnetic_order": "none"}, "notes_on_the_results": {"notes": ["The valence and conduction bands overlap, by at least 0.09 eV.", "The remaining notes are on the crystal's structure and ground state.", "The ground state's bands, in r²SCAN, touch or overlap only slightly, and that functional can close a real gap."]}, "run_times": {"this_property": ["HSE06 single point with band energies (24 atoms, 40 k-points, bands at 5 k-points): 2.3 min on 32 vCPUs (Intel Xeon)."]}}